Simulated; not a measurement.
{"material": "ZrO2 with Ge on 6.25% of the cation sites and Ti on 6.25% of the cation sites, stress-free", "series": ["Fluorite oxides with 2 Ge on cation sites and 2 Ti on cation sites, in a cell of 32 formula units, stress-free: the host changes", "ZrO2 with 2 Ge on cation sites and 2 X on cation sites, in a cell of 32 formula units, stress-free: the element X changes", "ZrO2 with n Ge on cation sites and n Ti on cation sites, in a cell of 32 formula units, stress-free: the number n changes"], "method": "Plane-wave PAW DFT in our DFT code, with static nuclei, in a neutral periodic cell of 32 formula units, Zr28Ge2Ti2O64. Structures were searched with the learned potential PET-MAD, which also proposed the steps, and relaxed on r²SCAN+rVV10's forces at the k-point (¼, ¼, ¼). Values in r²SCAN, PBEsol and LDA are each relaxed again in that functional, on its own lattice, and HSE06's are single points on the r²SCAN+rVV10 structures. Energies, gaps and charges are taken on four k-points that include Γ, after a search for lower electronic states, which also tries spin in the main method, and in the others if the gap is narrow. A gap is between the last filled and the first empty level there, a defect's included. The smooth cutoff is centred at 570 eV, or 510 eV in HSE06. The cell's edges are free and its angles held, but for the monoclinic phase's own. The polar phase's long axis is a, its polar and spacer layers alternate along b, and its polar axis is c. Space groups are those of the pure oxides. Each phase was tested for a plateau by relaxing its atoms further, towards 0.001 eV/Å, and then its cell if they moved, and any fall of over 0.5 meV per formula unit was kept. The cations are in one fixed quasi-random arrangement. Coordinations are Hoppe's effective ones, with their weighted bond lengths. The search for the tetragonal phase leans against forms in which Hf and Zr lose their eighth bond, and of two searches for a sevenfold phase, one that keeps it whole is preferred to one that half collapses. Two cells' levels are lined up by the mean electrostatic potential at their O atoms. There is no vibrational, surface or interface energy.", "known_errors": ["The checks against measurements give mean differences, for r²SCAN+rVV10 unless another method is named. Our marks were set beforehand. A value's is in brackets, and changes between compositions or stresses have to be within 50% of their size, with 80% going the right way.", "The polar phase's lattice constants, against measured ones of HfO2 with Ce, Y or Zr and of ZrO2: 0.6% off on 16 values (mark 1%). This met our marks.", "The HSE06 gap, against a film of Hf0.5Zr0.5O2: 6% too high on 1 value (mark 10%). This met our marks.", "The tetragonal phase's energy over the monoclinic's at 0 K, against the heats of that change in hot HfO2 and ZrO2: 28% too high on 2 values (mark 30%); the change is 98% off. This missed our marks.", "Whether the dopants with which one lab found a high remanent polarisation (Y, La, Sr, Ba, Nd, Sm and Er) favour polar over monoclinic HfO2, at 6.25%, more than those with a low one (Al, Ga, In, Mg, Co and Ni): 42 of 42 pairs go the right way. This met our marks. The order within either group wasn't tested.", "Which way HfO2's phases move with more Y, Sr, Ba, Mg or Ce, against experiment: 5 of 6 go the right way. This met our marks. The wrong one is Mg's.", "Other dopants weren't checked, nor the effects of vacancies or strain.", "VASP's r²SCAN+rVV10 differs by 6% on 23 energies (of 36 meV per formula unit on average).", "In undoped crystals, on 33 energies (of 47 meV per formula unit on average), the differences from the RPA are 6% for r²SCAN+rVV10, 33% for r²SCAN, 13% for PBEsol, 35% for LDA and 50% for HSE06.", "A doped cell's stress-free phases are searched twice, the second time harder. So a lower form may remain.", "Another quasi-random arrangement of the dopants changed 84 energies between phases by 24% on average, and 28 meV per formula unit at most."], "doubts": ["Some of these results are doubtful; see the notes after them."], "energy_over_the_polar_phase_meV_per_formula_unit": {"monoclinic (P2₁/c)": {"r²SCAN+rVV10": -22.9, "r²SCAN": -33.1, "PBEsol": -41.8, "LDA": -32.3, "HSE06": -43.5, "methods_agree_on_the_sign": "yes"}, "antipolar orthorhombic (Pbca)": {"r²SCAN+rVV10": 26.0, "r²SCAN": 38.3, "PBEsol": 22.2, "LDA": 15.0, "HSE06": 47.7, "methods_agree_on_the_sign": "yes"}, "tetragonal (P4₂/nmc)": {"r²SCAN+rVV10": -18.5, "r²SCAN": -12.6, "PBEsol": -13.3, "LDA": -26.0, "HSE06": -8.9, "methods_agree_on_the_sign": "yes"}}, "lowest_of_these": {"r²SCAN+rVV10": "monoclinic", "r²SCAN": "monoclinic", "PBEsol": "monoclinic", "LDA": "monoclinic", "HSE06": "monoclinic"}, "r²SCAN+rVV10_over_the_polar_phase_in_two_other_quasi_random_arrangements_searched_once_meV_per_formula_unit": [{"monoclinic": -38.0, "antipolar": 8.3, "tetragonal": -21.4}, {"monoclinic": -26.2, "antipolar": 25.5, "tetragonal": -20.1}], "changes": {"from": "ZrO2, stress-free", "the monoclinic (P2₁/c) phase's energy over the polar phase's, in meV per formula unit": {"r²SCAN+rVV10": 11.3, "r²SCAN": 17.3, "PBEsol": 10.9, "LDA": 7.2, "HSE06": 19.2, "methods_agree_on_the_sign": "yes"}, "the antipolar orthorhombic (Pbca) phase's energy over the polar phase's, in meV per formula unit": {"r²SCAN+rVV10": 39.8, "r²SCAN": 48.3, "PBEsol": 33.4, "LDA": 28.2, "HSE06": 55.1, "methods_agree_on_the_sign": "yes"}, "the tetragonal (P4₂/nmc) phase's energy over the polar phase's, in meV per formula unit": {"r²SCAN+rVV10": -45.3, "r²SCAN": -43.0, "PBEsol": -39.3, "LDA": -36.1, "HSE06": -40.6, "methods_agree_on_the_sign": "yes"}, "the polar phase's gap, in eV": {"r²SCAN+rVV10": -0.85, "r²SCAN": -0.8, "PBEsol": -0.85, "LDA": -0.85, "HSE06": -0.69, "methods_agree_on_the_sign": "yes"}, "the polar phase's last filled and first empty levels, in eV": {"HSE06": [-0.06, -0.74]}}, "phases": {"polar orthorhombic (Pca2₁)": {"search": "PET-MAD relaxed 51 starts, of which 51 kept this phase, and r²SCAN+rVV10 refined 5.", "r²SCAN+rVV10": {"a_b_c_A": [5.315, 5.026, 5.065], "volume_per_cation_site_A3": 33.82, "by_element": {"Ge": {"coordination": 5.0, "bond_A": 1.877, "bader_charge_e": 2.53}, "Zr": {"coordination": 6.3, "bond_A": 2.127, "bader_charge_e": 2.69}, "Ti": {"coordination": 5.2, "bond_A": 1.951, "bader_charge_e": 2.36}, "O": {"coordination": 3.0, "bond_A": 2.091, "bader_charge_e": -1.33}}, "mean_anion_shifts_from_fluorite_A": {"tetragonal_along_a": 0.399, "polar_along_c": 0.164, "antipolar_along_c": 0.228}, "rms_shift_from_the_pure_phase_A": 0.26}, "r²SCAN": {"a_b_c_A": [5.343, 5.033, 5.079]}, "PBEsol": {"a_b_c_A": [5.278, 5.008, 5.047]}, "LDA": {"a_b_c_A": [5.218, 4.973, 5.007]}, "gap_eV": {"r²SCAN+rVV10": 3.55, "r²SCAN": 3.6, "PBEsol": 3.02, "LDA": 3.05, "HSE06": 4.83}}, "monoclinic (P2₁/c)": {"search": "PET-MAD relaxed 51 starts, of which 51 kept this phase, and r²SCAN+rVV10 refined 2.", "r²SCAN+rVV10": {"a_b_c_A": [5.339, 5.104, 5.134], "angles_deg": [90.0, 90.0, 98.6], "volume_per_cation_site_A3": 34.58, "by_element": {"Ge": {"coordination": 5.3, "bond_A": 1.903, "bader_charge_e": 2.51}, "Zr": {"coordination": 6.5, "bond_A": 2.129, "bader_charge_e": 2.68}, "Ti": {"coordination": 5.8, "bond_A": 1.996, "bader_charge_e": 2.36}, "O": {"coordination": 3.2, "bond_A": 2.103, "bader_charge_e": -1.33}}}, "r²SCAN": {"a_b_c_A": [5.358, 5.118, 5.143], "angles_deg": [90.0, 90.0, 98.7]}, "PBEsol": {"a_b_c_A": [5.308, 5.092, 5.143], "angles_deg": [90.0, 90.0, 99.0]}, "LDA": {"a_b_c_A": [5.247, 5.051, 5.113], "angles_deg": [90.0, 90.0, 99.0]}, "gap_eV": {"r²SCAN+rVV10": 3.41, "r²SCAN": 3.38, "PBEsol": 3.01, "LDA": 2.97, "HSE06": 4.7}, "last_filled_and_first_empty_levels'_shifts_from_the_polar_phase_eV": {"HSE06": [0.11, -0.03]}}, "antipolar orthorhombic (Pbca)": {"search": "PET-MAD relaxed 51 starts, of which 51 kept this phase, and r²SCAN+rVV10 refined 5.", "r²SCAN+rVV10": {"a_b_c_A": [5.215, 4.996, 5.062], "volume_per_cation_site_A3": 32.97, "by_element": {"Ge": {"coordination": 5.3, "bond_A": 1.918, "bader_charge_e": 2.48}, "Zr": {"coordination": 6.8, "bond_A": 2.144, "bader_charge_e": 2.69}, "Ti": {"coordination": 6.0, "bond_A": 2.019, "bader_charge_e": 2.34}, "O": {"coordination": 3.3, "bond_A": 2.113, "bader_charge_e": -1.33}}}, "r²SCAN": {"a_b_c_A": [5.224, 5.01, 5.077]}, "PBEsol": {"a_b_c_A": [5.208, 4.985, 5.046]}, "LDA": {"a_b_c_A": [5.17, 4.948, 5.003]}, "gap_eV": {"r²SCAN+rVV10": 3.25, "r²SCAN": 3.25, "PBEsol": 2.85, "LDA": 2.86, "HSE06": 4.48}, "last_filled_and_first_empty_levels'_shifts_from_the_polar_phase_eV": {"HSE06": [0.19, -0.17]}}, "tetragonal (P4₂/nmc)": {"search": "PET-MAD relaxed 59 starts, of which 59 kept this phase, and r²SCAN+rVV10 refined 7.", "r²SCAN+rVV10": {"a_b_c_A": [5.23, 5.046, 5.058], "volume_per_cation_site_A3": 33.37, "by_element": {"Ge": {"coordination": 4.0, "bond_A": 1.788, "bader_charge_e": 2.5}, "Zr": {"coordination": 6.4, "bond_A": 2.138, "bader_charge_e": 2.7}, "Ti": {"coordination": 5.3, "bond_A": 1.969, "bader_charge_e": 2.36}, "O": {"coordination": 3.0, "bond_A": 2.087, "bader_charge_e": -1.33}}, "rms_shift_from_the_pure_phase_A": 0.22, "share_of_Hf_and_Zr_with_eight_bonds_of_those_that_vacancies_allow": 0.89}, "r²SCAN": {"a_b_c_A": [5.257, 5.056, 5.069]}, "PBEsol": {"a_b_c_A": [5.209, 5.037, 5.049]}, "LDA": {"a_b_c_A": [5.104, 5.0, 5.022]}, "gap_eV": {"r²SCAN+rVV10": 3.35, "r²SCAN": 3.39, "PBEsol": 2.98, "LDA": 2.82, "HSE06": 4.64}, "last_filled_and_first_empty_levels'_shifts_from_the_polar_phase_eV": {"HSE06": [0.04, -0.15]}}, "non-polar orthorhombic (Pbcn)": {"search": "PET-MAD relaxed 27 starts, of which 0 kept this phase, and r²SCAN+rVV10 refined 2.", "not_found": "In r²SCAN+rVV10 it relaxed to a structure nearer to the tetragonal phase. It ended 0.23 Å rms from the pure tetragonal phase, with 0 atoms over 0.7 Å from its sites, and 16% of the way to the Pbcn phase. That end lies at -18.8 meV per formula unit from the polar phase."}}, "r²SCAN+rVV10_structure_of_the_polar_phase": {"cell_A": [[10.629, 0.0, 0.0], [0.0, 10.051, 0.0], [0.0, 0.0, 10.13]], "fractional_positions": {"Ge": "0.0288 0.9928 0.0054; 0.5216 0.5078 0.5174", "Zr": "0.0198 0.0087 0.4923; 0.9887 0.2319 0.2331; 0.9799 0.2348 0.7474; 0.0129 0.5031 0.0001; 0.0031 0.4962 0.5019; 0.9883 0.7426 0.2481; 0.9934 0.7490 0.7541; 0.2474 0.0135 0.2487; 0.2333 0.0066 0.7559; 0.2746 0.2625 0.0197; 0.2640 0.2481 0.5029; 0.2329 0.5027 0.7477; 0.2646 0.7364 0.9985; 0.2578 0.7365 0.4917; 0.5043 0.0091 0.0108; 0.5086 0.0009 0.4994; 0.5042 0.2694 0.2707; 0.4828 0.2439 0.7496; 0.5205 0.5200 0.9798; 0.4828 0.7342 0.2477; 0.7325 0.9980 0.2451; 0.7267 0.0040 0.7528; 0.7566 0.2464 0.9937; 0.7659 0.2321 0.4898; 0.7356 0.5015 0.2420; 0.7438 0.5104 0.7405; 0.7666 0.7510 0.9971; 0.7714 0.7475 0.5057", "Ti": "0.2189 0.5023 0.2610; 0.4674 0.7562 0.7491", "O": "0.1506 0.1380 0.1199; 0.1160 0.1444 0.3710; 0.1406 0.1412 0.6269; 0.0779 0.1097 0.8735; 0.0813 0.3966 0.1655; 0.1786 0.4085 0.4193; 0.0722 0.3976 0.6666; 0.1754 0.3978 0.9160; 0.1468 0.6359 0.1329; 0.0939 0.6327 0.3795; 0.1429 0.6383 0.6276; 0.1104 0.6378 0.8796; 0.0734 0.9060 0.1603; 0.1776 0.8997 0.4062; 0.0760 0.9015 0.6604; 0.1738 0.8975 0.9208; 0.4029 0.1329 0.1382; 0.3648 0.1203 0.3834; 0.3881 0.1017 0.6338; 0.3433 0.1186 0.8877; 0.3267 0.3714 0.1902; 0.4349 0.3682 0.4385; 0.3199 0.3425 0.6740; 0.4262 0.3572 0.9167; 0.4031 0.6250 0.1004; 0.3278 0.6249 0.3387; 0.4023 0.6096 0.5995; 0.3599 0.6163 0.8565; 0.3310 0.8644 0.1491; 0.4207 0.8467 0.4119; 0.3196 0.8392 0.6683; 0.4256 0.8536 0.8999; 0.6497 0.1354 0.1246; 0.6099 0.1249 0.3747; 0.6357 0.1342 0.6240; 0.5917 0.1381 0.8789; 0.5808 0.3981 0.1420; 0.6721 0.3675 0.3813; 0.5715 0.4014 0.6572; 0.6770 0.4057 0.9005; 0.6458 0.6410 0.1176; 0.5762 0.5978 0.3656; 0.6526 0.6152 0.5948; 0.6072 0.6530 0.8495; 0.5714 0.8983 0.1692; 0.6715 0.8899 0.4161; 0.5676 0.8822 0.6673; 0.6761 0.9114 0.9281; 0.9071 0.0994 0.0927; 0.8647 0.1032 0.3575; 0.8894 0.1043 0.6118; 0.8310 0.1364 0.8482; 0.8324 0.3440 0.1568; 0.9285 0.3397 0.4056; 0.8261 0.3541 0.6453; 0.9248 0.3545 0.9073; 0.8949 0.6067 0.1265; 0.8460 0.6066 0.3769; 0.8985 0.6159 0.6288; 0.8612 0.6193 0.8751; 0.8233 0.8393 0.1734; 0.9304 0.8460 0.4203; 0.8214 0.8442 0.6791; 0.9321 0.8656 0.9254"}}, "notes_on_the_results": {"doubts": ["The cell that is listed as the polar phase is strongly distorted, and lies 34% of the way to the tetragonal phase. The other energies count from it."]}, "run_times": ["one phase's search with PET-MAD, and its r²SCAN+rVV10 relaxations in our DFT code, 20 runs (96 atoms): 117 to 1,060 s each on 8 vCPUs (AMD EPYC, AMD EPYC 9755, Intel Xeon).", "tighter r²SCAN+rVV10 relaxations of the phases in our DFT code, 12 runs (96 atoms): 52 to 84 s each on 8 vCPUs (AMD EPYC 9755, Intel Xeon 6975P-C).", "r²SCAN+rVV10 single points in our DFT code, with a search for lower electronic states and Bader charges (96 atoms): 1,395 s on 8 vCPUs (AMD EPYC 9755).", "the phases, bands and saddle relaxed again in r²SCAN, in our DFT code, with steps from PET-MAD (96 atoms): 1,395 s on 8 vCPUs (AMD EPYC 9755).", "tighter r²SCAN relaxations of the phases in our DFT code (96 atoms): 201 s on 8 vCPUs (AMD EPYC 9755).", "r²SCAN single points in our DFT code, with a search for lower electronic states (96 atoms): 478 s on 8 vCPUs (AMD EPYC 9755).", "the phases, bands and saddle relaxed again in PBEsol, in our DFT code, with steps from PET-MAD (96 atoms): 1,734 s on 8 vCPUs (AMD EPYC 9755).", "tighter PBEsol relaxations of the phases in our DFT code (96 atoms): 140 s on 8 vCPUs (AMD EPYC 9755).", "PBEsol single points in our DFT code, with a search for lower electronic states (96 atoms): 183 s on 8 vCPUs (AMD EPYC 9755).", "the phases, bands and saddle relaxed again in LDA, in our DFT code, with steps from PET-MAD (96 atoms): 1,734 s on 8 vCPUs (AMD EPYC 9755).", "tighter LDA relaxations of the phases in our DFT code (96 atoms): 155 s on 8 vCPUs (AMD EPYC 9755).", "LDA single points in our DFT code, with a search for lower electronic states (96 atoms): 183 s on 8 vCPUs (AMD EPYC 9755).", "HSE06 single points in our DFT code, with a search for lower electronic states (96 atoms): 53 s on one H100.", "r²SCAN+rVV10 single points in our DFT code, with a search for lower electronic states, 2 runs (96 atoms): 195 to 212 s each on 8 vCPUs (AMD EPYC 9755)."]}